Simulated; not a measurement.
{"formula": "Nb2Cr4Si5", "space_group": "Ibam", "property": "surface energy and work function", "of": {"face": "(1 1 0)", "terminations": ["half a plane of Si, with Si at 0.19 Å beneath it as cut", "half a plane of Si, with Si at 0.45 Å, Si at 0.88 Å and 3 Cr at 1.19 Å beneath it as cut"]}, "method": {"name": "r²SCAN on a slab", "program": "dft"}, "notes": ["The cut leaves half of one plane on each side, and a face that ends in a whole plane can have very different values.", "The cut breaks 28.2 Cr–Si (2.34 to 2.80 Å), 10.6 Si–Si (2.34 to 2.73 Å), 9.4 Cr–Cr (3.01 to 3.04 Å), 9.4 Nb–Cr (3.18 to 3.19 Å) and 5.9 Nb–Si (2.57 to 2.63 Å) bonds per nm², for the two new faces together.", "The slab's two sides differ, so its energy and stress are their means, and any pair of numbers is in the order of the terminations.", "The slab is bare and stoichiometric. A learned potential (PET-OMat) chose its cut and starting positions, from which r²SCAN relaxed it, with its middle held.", "The remaining notes are on the crystal's structure and ground state.", "r²SCAN can give a metal moments that are too large, or that the real one lacks, and can choose the wrong order."], "caution": "Some of these results are doubtful; see the notes after them.", "structure": {"cell": {"a": 7.502, "b": 15.818, "c": 4.86}, "sites": [["Nb", "8j", 0.1211, 0.1423, 0], ["Cr", "8g", 0, 0.3085, 0.25], ["Cr", "8j", 0.2445, 0.4388, 0], ["Si", "4a", 0, 0, 0.25], ["Si", "8j", 0.0786, 0.564, 0], ["Si", "8j", 0.2065, 0.7876, 0]], "relaxed_in": "r²SCAN", "starting_structure": "a calculated one from the Materials Project", "slab": {"atoms": 88, "thickness_A": 13.6, "surface_cell": {"a": 9.07, "b": 9.72, "gamma": 74.6}}}, "values": {"mean_surface_energy_J_per_m2": null, "work_function_eV": null}, "ground_state": {"method": "r²SCAN", "program": "dft", "energy_above_hull_meV_per_atom": 0, "magnetic_order": "antiferromagnetic"}, "notes_on_the_results": {"notes": ["The slab, or the cell that it's set against, may not have kept the crystal's state of spins and orbitals. So its figures are unreliable, and none is given as a value.", "The remaining notes are on the crystal's structure and ground state.", "In its magnetic order, a distortion strains the crystal by up to 0.2% and shifts atoms by up to 0.04 Å, which is averaged out in the structure that is given."], "on_the_method": {"known_error": "None applies, since it gives no value."}}, "run_times": {"this_property": ["The learned potential PET-OMat, first guess at the structure, which DFT may not use (22 atoms): 15 s on 4 vCPUs (Intel Xeon).", "The learned potential PET-OMat, screening and relaxations of candidate slabs, 5 runs: from 83 s (at most 96 atoms, 1 face) to 5.8 min (at most 96 atoms, 12 faces) on 16 vCPUs, summing to 15 min.", "r²SCAN relaxation in a fixed cell, 5 runs (spin-polarised, cell with vacuum): from 6.0 min (66 atoms, 20 k-points, 7 steps) to 25 min (88 atoms, 20 k-points, 12 steps) on 16 vCPUs (AMD EPYC), summing to 59 min.", "r²SCAN relaxation in a fixed cell (44 atoms, 32 k-points, spin-polarised, cell with vacuum, 6 steps): 10 s on one H100 GPU.", "r²SCAN single point, 9 runs (spin-polarised): from 3.1 min (22 atoms, 672 k-points) to 17 min (88 atoms, 48 k-points, cell with vacuum) on 16 vCPUs (AMD EPYC), summing to 66 min.", "r²SCAN single point, 2 runs (spin-polarised): 13 s (22 atoms, 720 k-points) and 21 s (44 atoms, 432 k-points) on one H100 GPU.", "Together these used 37 vCPU-hours and 45 s of an H100.", "These runs were for 6 cuts of its faces together."]}}